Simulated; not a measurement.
{"formula": "Sm3Si2O8Cl", "space_group": "Pnma", "property": "refractive index and optical absorption", "method": {"name": "r²SCAN by independent particles, moved to HSE06's gap, without excitons, local fields, phonons or spin–orbit coupling", "program": "our DFT code", "known_error": "We have no test with 4f electrons held in the core, and in our tests on 54 other crystals with direct gaps over 1.2 eV, it missed the refractive index measured below the gap by 3% on average."}, "notes": ["The 4f electrons of Sm are held in the core, so every transition from or to them is missing, and the real crystal can absorb light below these onsets.", "The onsets share the error of HSE06's gap. In our tests on 19 crystals other than halides to which it gave over 6 eV, HSE06 missed the measured gap, mostly an edge of absorption, by 0.65 eV on average, and was usually too narrow.", "Coordinates of k are in the reciprocal axes of the conventional cell.", "The remaining notes are on the crystal's structure and ground state.", "Sm is calculated as trivalent, with its 4f electrons held in the core, so their moment and levels are left out. Its PAW file is pslibrary's, regenerated with an added f projector that was set by agreement with VASP.", "Sm's empty 4f level may really lie below the conduction band, and narrow the gap.", "The gap in r²SCAN is usually too narrow, unless a real 4f level lies inside it."], "caution": "Some of these results are doubtful; see the notes after them.", "values": {"refractive_index_at_long_wavelengths": 1.8, "electronic_permittivity": 3.26, "refractive_index_at_589_nm": 1.83, "refractive_index_at_589_nm_by_polarisation": {"along a": 1.82, "along b": 1.83, "along c": 1.83}, "birefringence_at_long_wavelengths": 0.01, "birefringence_at_589_nm": 0.01, "abbe_number": 56, "onset_of_direct_absorption_at_1_per_μm_eV": 6.81, "onset_above_band_gap_eV": 0.73, "onset_of_direct_absorption_at_10_per_μm_eV": 7.46, "direct_absorption_at_589_nm_per_μm": 0, "efficiency_of_an_ideal_solar_cell_0.5_μm_thick_by_direct_absorption_percent": 0.0}, "structure": {"cell": {"a": 7.027, "b": 18.021, "c": 6.262}, "sites": [["Sm", "4c", 0.1998, 0.25, 0.117], ["Sm", "8d", 0.0185, 0.5912, 0.3735], ["Si", "8d", 0.0275, 0.5999, 0.8783], ["O", "8d", 0.0141, 0.5309, 0.7145], ["O", "8d", 0.039, 0.6745, 0.7232], ["O", "8d", 0.1591, 0.1184, 0.9712], ["O", "8d", 0.1989, 0.5953, 0.0491], ["Cl", "4c", 0.4484, 0.25, 0.7584]], "relaxed_in": "r²SCAN", "starting_structure": "a measured one from the Crystallography Open Database"}, "ground_state": {"method": "r²SCAN", "program": "our DFT code", "energy_above_hull_meV_per_atom": 0, "magnetic_order_without_4f_moments": "none"}, "notes_on_the_results": {"notes": ["Every transition is moved up by 1.12 eV, which makes the least direct gap 6.22 eV, as in HSE06. The band gap in HSE06 is 6.08 eV, and without phonons nothing is absorbed between the two.", "The transition across r²SCAN's least direct gap, at the zone-boundary point k = (0, 0.5, 0.5), is weak: its Kane energy 2|p|²/m is 0.04 eV, as a mean over polarisations (0.06 along a, 0.05 along b and 0.01 along c). Several states lie at each end, and the Kane energy is summed over those at one end. The first transition at that point whose mean Kane energy is 1 eV or more lies 1.79 eV higher.", "Direct absorption that is under 1 per μm, but can still matter in a thick piece, begins at the least direct gap of 6.22 eV.", "Some polarisation reaches 1 per μm at 6.44 eV, but from 6.52 to 6.70 eV none does, and only at 6.84 eV do they all. By axis, it is first reached at 6.44 eV along a, 6.71 eV along b and 6.82 eV along c. In between, the strongest absorption falls back to 0.51 per μm, at 6.65 eV.", "Up to 13 eV, the mean ε₂, smoothed by 0.1 eV, has a peak of 5.8 at 9.8 eV.", "A weaker band lies below the main absorption, and the onset at 1 per μm may be either's.", "The remaining notes are on the crystal's structure and ground state.", "Learned potentials relaxed some other structures of this formula and put them higher, and DFT didn't calculate them, so one may still be lower."]}, "run_times": {"this_property": ["Our DFT code, HSE06 single point with band energies (56 atoms, 9 k-points, bands at 7 k-points): 14 min on 32 vCPUs (AMD EPYC).", "Our DFT code, r²SCAN single point with independent-particle optics (56 atoms, 24 k-points, 12-point k-mesh for the optics, 420 bands, k·p interpolation between the k-points): 79 s on 16 vCPUs (AMD EPYC).", "Our DFT code, r²SCAN single point with independent-particle optics (56 atoms, 24 k-points, 1 k-point for the optics, 166 empty bands): 44 s on 16 vCPUs (AMD EPYC).", "Together these used 8.0 vCPU-hours."]}}